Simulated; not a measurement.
{"series": "A metal's adatom takes a ligand from the terrace and desorbs (the metal and its face: Ir on Ir(111); the atoms of that element that it already has: 2; its other ligands, which are O atoms: 0; the atoms of that element on the cell's terrace: 4)", "what_changes": "the element that it takes", "about": "These values are gathered from the members' own records, and the series may have further members that aren't given here. A pair of members is compared in the methods that have both. The methods disagree on it if two put it in opposite orders, each by more than any stated margin, and it's otherwise too close to tell if one is within that margin. Signs are counted likewise. A percentage is null where the mean size is within the margin. Agreement between methods doesn't show that they're right.", "quantities": [{"quantity": "the barrier to the ligand's uptake, from the lowest earlier minimum, in eV", "methods_and_checks": ["Plane-wave PAW DFT on slabs in the DFT code, with no zero-point terms. A learned potential proposed the structures, r²SCAN+rVV10 converged them, and any other method is a single point on those. This sort of step hasn't been checked against measurements. In a related check of 14 measured bonds of H, O, Cl and I atoms to metals, r²SCAN+rVV10 overbound by a mean 12% (28% in the four with a halogen), where RPBE erred by 5%. RPBE has no dispersion term, so can put a state that dispersion binds, as it does a large adsorbed molecule, far too high. The methods' agreement is therefore also counted without it. Each member's path starts from just one arrangement. So a difference of several tenths of an eV, or as much as a barrier itself, may only reflect the side from which the ligand comes, or a missed path."], "members": [{"member": "O", "note": "Its own record lists a doubt. Its path ends 0.43 eV above the lowest adsorbed product found.", "r²SCAN+rVV10": 0.99, "rev-vdW-DF2": 0.88, "RPBE": 0.89}, {"member": "F", "note": "Its own record lists a doubt. Its saddle is very loose, or another motion's. It counts from a form of the surface 0.19 eV below the prepared one. The barrier's saddle is that of the approach across the terrace, with the new bond's atoms still 3.0 Å apart. The barrier counts from before a move of 2.6 Å to the path's start, whose own saddle wasn't located. Its path ends 0.17 eV above the lowest adsorbed product found. ", "r²SCAN+rVV10": 0.34, "rev-vdW-DF2": 0.16}, {"member": "Cl", "note": "Its own record lists a doubt. Its path ends 0.16 eV above the lowest adsorbed product found.", "r²SCAN+rVV10": 0.15, "rev-vdW-DF2": 0.09, "RPBE": 0.1}, {"member": "Br", "note": "Its own record lists a doubt. The barrier's saddle is that of the approach across the terrace, with the new bond's atoms still 3.7 Å apart. The barrier counts from before a move of 1.7 Å to the path's start, whose own saddle wasn't located.", "r²SCAN+rVV10": 0.15, "rev-vdW-DF2": 0.13, "RPBE": 0.12}]}, {"quantity": "the reaction energy of the ligand's uptake, to the lowest adsorbed product found, in eV", "methods_and_checks": ["Plane-wave PAW DFT on slabs in the DFT code, with no zero-point terms. A learned potential proposed the structures, r²SCAN+rVV10 converged them, and any other method is a single point on those. This sort of step hasn't been checked against measurements. In a related check of 14 measured bonds of H, O, Cl and I atoms to metals, r²SCAN+rVV10 overbound by a mean 12% (28% in the four with a halogen), where RPBE erred by 5%. RPBE has no dispersion term, so can put a state that dispersion binds, as it does a large adsorbed molecule, far too high. The methods' agreement is therefore also counted without it."], "members": [{"member": "O", "note": "Its own record lists a doubt.", "r²SCAN+rVV10": 0.56, "rev-vdW-DF2": 0.46, "RPBE": 0.34}, {"member": "F", "note": "Its own record lists a doubt. It counts from a form of the surface 0.19 eV below the prepared one.", "r²SCAN+rVV10": -0.58, "rev-vdW-DF2": -0.57, "RPBE": -0.7}, {"member": "Cl", "note": "Its own record lists a doubt.", "r²SCAN+rVV10": -0.15, "rev-vdW-DF2": -0.1}, {"member": "Br", "note": "Its own record lists a doubt. r²SCAN+rVV10 chose that product, and in RPBE the path's end is lower.", "r²SCAN+rVV10": -0.08, "rev-vdW-DF2": -0.04}]}, {"quantity": "the desorption energy of the lowest adsorbed product found, in eV", "methods_and_checks": ["Plane-wave PAW DFT on slabs in the DFT code, with no zero-point terms. A learned potential proposed the structures, r²SCAN+rVV10 converged them, and any other method is a single point on those. This sort of step hasn't been checked against measurements. In a related check of 14 measured bonds of H, O, Cl and I atoms to metals, r²SCAN+rVV10 overbound by a mean 12% (28% in the four with a halogen), where RPBE erred by 5%. RPBE has no dispersion term, so can put a state that dispersion binds, as it does a large adsorbed molecule, far too high. The methods' agreement is therefore also counted without it."], "members": [{"member": "O", "note": "Its own record lists a doubt.", "r²SCAN+rVV10": 3.32, "rev-vdW-DF2": 2.9, "RPBE": 1.58}, {"member": "F", "note": "Its own record lists a doubt.", "r²SCAN+rVV10": 4.41, "rev-vdW-DF2": 4.05, "RPBE": 2.65}, {"member": "Cl", "note": "Its own record lists a doubt.", "r²SCAN+rVV10": 4.68, "rev-vdW-DF2": 4.37, "RPBE": 2.63}, {"member": "Br", "note": "Its own record lists a doubt. r²SCAN+rVV10 chose that product, and in RPBE the path's end is lower.", "r²SCAN+rVV10": 5.05, "rev-vdW-DF2": 4.68}]}, {"quantity": "the reaction energy, to the product in the gas, in eV", "methods_and_checks": ["Plane-wave PAW DFT on slabs in the DFT code, with no zero-point terms. A learned potential proposed the structures, r²SCAN+rVV10 converged them, and any other method is a single point on those. This sort of step hasn't been checked against measurements. In a related check of 14 measured bonds of H, O, Cl and I atoms to metals, r²SCAN+rVV10 overbound by a mean 12% (28% in the four with a halogen), where RPBE erred by 5%. RPBE has no dispersion term, so can put a state that dispersion binds, as it does a large adsorbed molecule, far too high. The methods' agreement is therefore also counted without it."], "members": [{"member": "O", "note": "Its own record lists a doubt.", "r²SCAN+rVV10": 3.88, "rev-vdW-DF2": 3.36, "RPBE": 1.92}, {"member": "F", "note": "Its own record lists a doubt. It counts from a form of the surface 0.19 eV below the prepared one.", "r²SCAN+rVV10": 3.83, "rev-vdW-DF2": 3.48}, {"member": "Cl", "note": "Its own record lists a doubt.", "r²SCAN+rVV10": 4.54, "rev-vdW-DF2": 4.26, "RPBE": 2.41}, {"member": "Br", "note": "Its own record lists a doubt.", "r²SCAN+rVV10": 4.97, "rev-vdW-DF2": 4.64, "RPBE": 2.65}]}]}